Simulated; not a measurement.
{"material": "amorphous SiO₂/largely crystalline HfO₂ with an oxide layer of 75% Ag and 25% B", "family": "dipole layers between amorphous silica and largely crystalline hafnia", "design": {"dopant": "B", "codopant": "Ag", "share": 75}, "added_cations_1e14_per_cm2": {"Ag": 5.44, "B": 1.81}, "method": "Learned potentials made this structure. NEP89 quenched the two films, and PET-MAD relaxed them, and then, with every mass set to 25 u, melted the middle of the stack at 5000 K, held it at 3200 K for 4.5 ps, cooled it to 1400 K in 9 ps and then to 100 K, and relaxed it. r²SCAN at 500 eV (PAW, Γ point, dipole correction) then relaxed it for up to 12 steps, towards 0.12 eV/Å. Atoms tagged 0 stayed where the potentials put them, and those tagged 2 moved as one body. The undoped stacks' and crystalline oxides' values were calculated beforehand in the DFT code, with the same PAW files. A threshold shift is the vacuum step of a blank, which is the same stack with a layer of HfO₂, less this stack's.", "check_against_measurements": "This method missed its check: for six elements, differences between mean shifts were 0.32 V off, where 0.25 was allowed and predicting no change gives 0.44. That supports a large change's direction, and not its size. The other quantities are unchecked. No measured shift was compared for Ag. No measured shift was compared for B.", "limits": "There is no silicon channel, gate metal or fixed charge, and the layer was put at the interface by hand. The potentials have no explicit long-range electrostatics. PET-MAD's energies favour large dipoles more than r²SCAN's do, so it probably exaggerates differences between layers. The slab's free faces can set its gap. The melt's height is fixed by an assumed volume for each oxide, which the added thickness mostly repeats.", "note": "This is one small glass. Its step scatters from glass to glass by 0.6 to 1.2 V, depending on the layer, so only the mean of many is a prediction. A state's shares are as the DFT code divides it among the atoms, and another division would give other shares.", "zero_of_the_shifts": "The blank only adds HfO₂ to HfO₂, which should shift nothing, yet its vacuum step lies 0.26 ± 0.05 V from that of the stack with no layer, for an unknown cause. So the zero of these shifts is unsure by about that much, and those from the blank were mostly more negative than the measured ones.", "threshold_shift_of_all_cells_V": {"mean": -0.777, "standard_error": 0.094, "cells": 124, "mean_from_the_stack_with_no_layer": -0.51}, "r2SCAN": {"vacuum_step_hafnia_less_silica_eV": 0.051, "slab_gap_eV": 2.533, "highest_filled_state_shares": {"O": 0.43, "Si": 0.01, "Hf": 0.02, "Ag": 0.54, "B": 0.0}, "lowest_empty_state_shares": {"O": 0.39, "Si": 0.04, "Hf": 0.02, "Ag": 0.54, "B": 0.0}, "threshold_shift_V": -1.828, "largest_force_left_eV_per_angstrom": 0.062, "dopants": {"Ag": {"effective_coordination_number": 3.3, "oxygen_bond_angstrom": 2.355, "share_of_its_oxygens_on_Si": 0.63, "share_of_its_oxygens_on_Hf": 0.58}, "B": {"effective_coordination_number": 2.97, "oxygen_bond_angstrom": 1.369, "share_of_its_oxygens_on_Si": 0.33, "share_of_its_oxygens_on_Hf": 0.67}}, "Si_O_Si_bridges": 42, "oxygens_on_one_Si": 12, "O_O_bonds": 0}, "structure_from_the_learned_potentials": {"cell_angstrom": [10.5, 10.5, 29.0], "elements": "O O Si O Si Si Si O O O O Si O O O O O O O Si O Si O Si O Si Si O O Si O Si O O O O O Si O O Si O Si Si O O Si O O O O Si Si O O O Si O Si O O O O O O O O Si O Si Si O O O O O Hf O O Hf Hf Hf O O Hf O O O O O Hf O O Hf Hf Hf Hf O O O O O Hf O Hf O O O Hf O O O O O O O Hf Hf Hf Hf Hf O Hf Hf O O O O O O Hf O O Hf O O O Hf O O Hf O O O O Ag O O Ag Ag Ag Ag O Ag B B O O", "tags": "10101110010010010110101010010010010000111011101000000100111001110110001011212111111121122221121212111121122121122222111111212111111121111221111111111111111111", "positions_angstrom": [[1.949, 9.861, 11.675], [4.858, 1.587, 7.763], [5.04, 6.922, 9.654], [4.294, 5.002, 6.841], [0.981, 3.496, 11.353], [3.187, 0.354, 11.471], [0.612, 6.838, 16.323], [9.667, 4.363, 6.245], [8.791, 8.791, 8.389], [0.864, 1.959, 11.698], [9.619, 6.216, 7.909], [8.195, 3.984, 6.866], [4.188, 6.198, 10.828], [8.882, 0.385, 5.294], [7.023, 5.058, 6.51], [10.433, 3.8, 10.125], [2.601, 3.229, 6.03], [2.314, 2.687, 17.302], [7.971, 2.702, 10.784], [2.325, 1.642, 6.13], [0.676, 5.844, 14.988], [7.65, 1.052, 6.14], [3.564, 1.064, 12.888], [9.894, 7.629, 8.645], [4.415, 9.827, 11.145], [5.708, 5.776, 7.098], [1.197, 8.036, 6.369], [10.234, 6.561, 12.625], [0.794, 8.129, 7.967], [0.125, 5.529, 6.815], [5.988, 8.123, 10.163], [8.999, 10.402, 8.394], [2.305, 1.253, 7.733], [2.349, 6.033, 12.876], [0.942, 1.291, 5.388], [7.701, 0.554, 7.692], [5.988, 5.991, 8.686], [3.509, 1.893, 8.64], [6.857, 0.18, 10.807], [6.275, 8.851, 12.69], [3.403, 5.195, 11.893], [0.524, 9.231, 5.517], [5.934, 9.402, 11.191], [3.03, 1.283, 14.431], [0.441, 4.161, 12.809], [8.339, 3.732, 8.463], [0.824, 5.656, 13.407], [3.242, 3.494, 8.65], [4.696, 9.592, 7.206], [5.389, 7.23, 6.436], [7.774, 2.646, 6.087], [4.857, 0.524, 6.505], [4.173, 8.086, 7.114], [8.486, 5.294, 10.799], [3.883, 7.493, 8.608], [3.593, 0.827, 5.521], [8.824, 3.903, 9.998], [2.579, 10.469, 15.337], [9.213, 6.648, 11.395], [1.544, 5.079, 7.475], [6.196, 0.616, 5.606], [8.761, 0.954, 12.524], [3.351, 1.366, 10.16], [10.092, 7.347, 10.208], [0.556, 6.672, 5.748], [9.219, 0.525, 9.862], [2.383, 4.232, 11.05], [10.387, 0.167, 5.874], [2.803, 8.039, 6.253], [2.924, 4.26, 7.245], [8.224, 1.037, 11.041], [10.269, 0.291, 7.484], [8.731, 3.638, 16.958], [8.678, 0.916, 20.888], [6.257, 4.488, 21.882], [9.156, 2.663, 14.863], [1.982, 6.234, 22.859], [5.213, 6.242, 20.46], [10.016, 6.368, 17.415], [2.247, 6.175, 19.006], [6.638, 9.614, 17.526], [4.095, 1.821, 17.329], [5.511, 7.863, 17.487], [8.74, 7.698, 20.805], [9.667, 0.985, 22.637], [5.206, 2.743, 20.518], [10.061, 1.678, 16.892], [6.255, 0.987, 21.889], [8.453, 2.735, 22.984], [3.312, 7.986, 22.82], [7.145, 6.24, 21.264], [0.435, 8.352, 15.815], [10.411, 0.099, 14.465], [1.982, 9.731, 22.862], [4.265, 7.979, 20.973], [7.146, 2.736, 21.264], [1.757, 2.847, 19.161], [8.451, 6.23, 22.979], [7.589, 9.847, 19.28], [7.613, 5.855, 19.074], [7.295, 8.731, 15.848], [0.7, 7.62, 19.543], [9.669, 4.486, 22.624], [4.182, 7.819, 15.253], [10.454, 1.803, 13.55], [3.308, 0.984, 22.81], [0.231, 2.728, 21.921], [4.306, 1.953, 15.219], [7.146, 9.738, 21.267], [8.825, 4.741, 20.863], [2.761, 6.271, 21.026], [8.451, 9.732, 22.99], [0.23, 6.233, 21.923], [0.229, 9.731, 21.932], [6.255, 7.987, 21.891], [0.942, 4.481, 23.697], [4.269, 4.485, 21.012], [4.236, 1.002, 20.975], [8.9, 1.035, 18.725], [6.046, 7.165, 15.568], [7.125, 4.261, 17.861], [0.507, 1.243, 19.476], [9.667, 7.986, 22.633], [9.671, 6.178, 19.433], [3.31, 4.487, 22.809], [3.433, 7.866, 19.052], [10.008, 9.857, 18.081], [2.601, 9.745, 20.942], [6.869, 6.794, 13.724], [3.328, 4.496, 19.153], [3.627, 8.56, 17.074], [5.159, 9.745, 20.445], [0.942, 0.986, 23.706], [0.611, 10.279, 16.295], [8.06, 7.668, 11.828], [7.74, 2.751, 19.32], [0.705, 4.766, 19.3], [1.981, 2.733, 22.857], [0.941, 7.98, 23.704], [4.777, 10.335, 17.228], [1.058, 9.658, 19.441], [3.37, 1.327, 19.172], [2.133, 6.8, 17.027], [2.7, 2.807, 21.031], [6.347, 5.356, 16.302], [6.765, 1.893, 15.28], [1.723, 2.218, 14.381], [7.553, 0.847, 17.159], [6.238, 3.552, 11.931], [2.105, 8.444, 10.07], [8.25, 9.959, 14.342], [5.067, 4.228, 14.889], [2.064, 9.766, 17.759], [2.796, 8.598, 13.52], [7.076, 7.713, 12.794], [9.348, 2.664, 16.224], [4.486, 4.398, 12.74], [5.536, 3.081, 17.586]]}, "structure_after_r2SCAN": {"cell_angstrom": [10.5, 10.5, 29.0], "elements": "O O Si O Si Si Si O O O O Si O O O O O O O Si O Si O Si O Si Si O O Si O Si O O O O O Si O O Si O Si Si O O Si O O O O Si Si O O O Si O Si O O O O O O O O Si O Si Si O O O O O Hf O O Hf Hf Hf O O Hf O O O O O Hf O O Hf Hf Hf Hf O O O O O Hf O Hf O O O Hf O O O O O O O Hf Hf Hf Hf Hf O Hf Hf O O O O O O Hf O O Hf O O O Hf O O Hf O O O O Ag O O Ag Ag Ag Ag O Ag B B O O", "tags": "10101110010010010110101010010010010000111011101000000100111001110110001011212111111121122221121212111121122121122222111111212111111121111221111111111111111111", "positions_angstrom": [[2.046, 9.895, 11.731], [4.858, 1.587, 7.763], [5.08, 6.964, 9.633], [4.294, 5.002, 6.841], [1.074, 3.519, 11.234], [3.314, 0.31, 11.404], [0.976, 6.732, 16.218], [9.667, 4.363, 6.245], [8.791, 8.791, 8.389], [1.015, 1.965, 11.505], [9.619, 6.216, 7.909], [8.195, 3.984, 6.866], [4.274, 6.27, 10.844], [8.882, 0.385, 5.294], [7.023, 5.058, 6.51], [10.475, 3.836, 10.049], [2.601, 3.229, 6.03], [2.733, 2.458, 17.12], [8.052, 2.694, 10.794], [2.325, 1.642, 6.13], [0.871, 5.703, 14.922], [7.65, 1.052, 6.14], [3.904, 0.996, 12.749], [9.894, 7.629, 8.645], [4.455, 9.747, 10.91], [5.708, 5.776, 7.098], [1.197, 8.036, 6.369], [10.269, 6.513, 12.631], [0.794, 8.129, 7.967], [0.125, 5.529, 6.815], [6.107, 8.14, 10.042], [8.999, 10.402, 8.394], [2.305, 1.253, 7.733], [2.405, 6.07, 12.779], [0.942, 1.291, 5.388], [7.701, 0.554, 7.692], [5.988, 5.991, 8.686], [3.509, 1.893, 8.64], [6.906, 0.208, 10.858], [6.253, 8.769, 12.584], [3.471, 5.215, 11.839], [0.524, 9.231, 5.517], [5.984, 9.39, 11.104], [3.371, 1.29, 14.277], [0.557, 4.127, 12.706], [8.339, 3.732, 8.463], [0.917, 5.605, 13.336], [3.242, 3.494, 8.65], [4.696, 9.592, 7.206], [5.389, 7.23, 6.436], [7.774, 2.646, 6.087], [4.857, 0.524, 6.505], [4.173, 8.086, 7.114], [8.523, 5.307, 10.786], [3.883, 7.493, 8.608], [3.593, 0.827, 5.521], [8.864, 3.912, 9.99], [2.951, 10.493, 15.201], [9.267, 6.651, 11.391], [1.544, 5.079, 7.475], [6.196, 0.616, 5.606], [8.933, 0.925, 12.497], [3.417, 1.371, 10.142], [10.166, 7.325, 10.195], [0.556, 6.672, 5.748], [9.254, 0.512, 9.852], [2.447, 4.313, 10.934], [10.387, 0.167, 5.874], [2.803, 8.039, 6.253], [2.924, 4.26, 7.245], [8.3, 1.033, 11.056], [10.269, 0.291, 7.484], [9.213, 3.533, 16.863], [9.126, 0.718, 20.718], [6.709, 4.286, 21.71], [9.561, 2.547, 14.77], [2.434, 6.032, 22.686], [5.662, 6.037, 20.293], [10.352, 6.335, 17.304], [2.697, 5.963, 18.855], [7.116, 9.433, 17.326], [4.527, 1.604, 17.127], [5.979, 7.687, 17.36], [9.182, 7.506, 20.632], [10.119, 0.784, 22.464], [5.67, 2.546, 20.342], [10.509, 1.547, 16.77], [6.707, 0.785, 21.717], [8.905, 2.533, 22.811], [3.764, 7.784, 22.648], [7.597, 6.038, 21.091], [0.909, 8.235, 15.635], [10.8, -0.015, 14.336], [2.434, 9.529, 22.69], [4.728, 7.777, 20.82], [7.597, 2.535, 21.092], [2.217, 2.646, 18.985], [8.903, 6.028, 22.807], [8.033, 9.667, 19.097], [8.04, 5.642, 18.932], [7.733, 8.5, 15.648], [1.164, 7.432, 19.411], [10.121, 4.284, 22.452], [4.557, 7.608, 15.173], [10.771, 1.677, 13.42], [3.76, 0.782, 22.638], [0.682, 2.526, 21.748], [4.675, 1.927, 15.026], [7.597, 9.536, 21.095], [9.28, 4.53, 20.691], [3.22, 6.06, 20.86], [8.902, 9.53, 22.817], [0.682, 6.031, 21.751], [0.681, 9.53, 21.76], [6.706, 7.786, 21.718], [1.394, 4.279, 23.524], [4.723, 4.279, 20.849], [4.695, 0.805, 20.808], [9.35, 0.839, 18.576], [6.437, 6.958, 15.457], [7.559, 4.057, 17.723], [0.964, 1.043, 19.328], [10.119, 7.784, 22.46], [10.117, 6.001, 19.29], [3.762, 4.286, 22.636], [3.884, 7.657, 18.899], [10.467, 9.675, 17.928], [3.067, 9.553, 20.77], [6.96, 6.672, 13.496], [3.781, 4.288, 18.974], [4.084, 8.368, 16.98], [5.616, 9.543, 20.27], [1.394, 0.784, 23.533], [1.044, 10.167, 16.164], [8.169, 7.76, 11.755], [8.175, 2.538, 19.143], [1.15, 4.583, 19.095], [2.433, 2.531, 22.684], [1.393, 7.778, 23.532], [5.244, 10.142, 17.006], [1.526, 9.458, 19.289], [3.848, 1.148, 18.988], [2.494, 6.612, 16.893], [3.164, 2.6, 20.861], [6.788, 5.141, 16.137], [7.188, 1.798, 15.131], [2.053, 2.201, 14.151], [8.044, 0.645, 16.957], [6.261, 3.49, 11.904], [2.081, 8.292, 10.275], [8.597, 9.845, 14.21], [5.43, 4.119, 14.734], [2.519, 9.592, 17.592], [2.952, 8.541, 13.608], [7.119, 7.686, 12.659], [9.794, 2.543, 16.124], [4.514, 4.362, 12.672], [6.005, 2.832, 17.377]]}, "run_times": ["melt and quench of 2 cells with the learned potential PET-MAD, 64 runs (158 atoms): 3,214 to 6,331 s each on 4 vCPUs (AMD EPYC, Intel Xeon).", "r²SCAN relaxation, 126 runs (158 atoms): 135 to 856 s each on 16 vCPUs (AMD EPYC, Intel Xeon).", "HSE06 single point, 4 runs (158 atoms): 378 to 540 s each on 16 vCPUs (AMD EPYC)."]}